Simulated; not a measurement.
{"formula": "LaZr2Zn9", "space_group": "R-3m", "property": "magnetic ground state among collinear orders", "method": {"name": "r²SCAN", "program": "dft", "known_error": "On metals with no moment on V to Ni or in an f shell in our tests, it told rightly whether a magnet has a net moment or is an antiferromagnet in 4 of 7, gave moments to 7 of 18 that have no magnetic order, and made weak magnets' moments several times too large. Its competing phases and elements may have used any of our builds. Put on one zero, their energies agreed within 0.13 meV per atom in nine of ten, but about one magnetic run in fifty ended in another state."}, "notes": ["The moments are spins alone, and a site's is that within a sphere whose radius is about 0.4 of its atom's shortest bond.", "r²SCAN can give a metal moments that are too large, or that the real one lacks, and can choose the wrong order."], "caution": "Some of these results are doubtful; see the notes after them.", "structure": {"cell": {"a": 5.299, "c": 25.307}, "sites": [["La", "3a", 0, 0, 0], ["Zr", "6c", 0, 0, 0.1455], ["Zn", "3b", 0, 0, 0.5], ["Zn", "6c", 0, 0, 0.3356], ["Zn", "18h", 0.1629, 0.8371, 0.2475]], "relaxed_in": "r²SCAN", "starting_structure": "a calculated one from the Alexandria database"}, "values": {"magnetic_order": "ferromagnetic", "kind_of_order_is_decided_in_this_method": true, "net_moment_μB_per_formula_unit": 2.34, "magnetisation_T": 0.13, "site_moments_μB": {"La": 0.08, "Zr": 0.6}, "spin_polarisation_at_fermi_level_percent": -26, "list_of_orders": [{"order": "parallel spins", "energy_meV_per_magnetic_atom": 0}, {"order": "spins opposed in none of the Zr–Zr pairs at 3.24 Å and all at 7.38 Å", "energy_meV_per_magnetic_atom": 14.2}, {"order": "spins opposed in 1/6 of the Zr–Zr pairs at 3.24 Å and all at 7.38 Å", "energy_meV_per_magnetic_atom": 18.8}, {"order": "spins opposed in 1/3 of the Zr–Zr pairs at 3.24 Å and all at 7.38 Å (0.5 μB on Zr)", "energy_meV_per_magnetic_atom": 33}]}, "ground_state": {"method": "r²SCAN", "program": "dft", "energy_above_hull_meV_per_atom": 4}, "notes_on_the_results": {"notes": ["By their coarse meshes of k-points, the list's energies can be several meV off.", "The polarisation is averaged over about 0.1 eV, and is negative since it favours the minority spin.", "This is the lowest state found from ten collinear starts. The list's distances and energies, per Zr, are from rougher runs with fewer k-points, on the structure relaxed from parallel spins. With the two compared states relaxed and with the full k-points, the best other state lies 10.4 meV per Zr higher. The list leaves out further states, from +40 up."]}}